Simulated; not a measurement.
{"material": "amorphous SiO₂/largely crystalline HfO₂ with an oxide layer of 50% Ce and 50% In", "family": "dipole layers between amorphous silica and largely crystalline hafnia", "design": {"dopant": "Ce", "codopant": "In", "share": 50}, "added_cations_1e14_per_cm2": {"Ce": 3.63, "In": 3.63}, "method": "Learned potentials made this structure. NEP89 quenched the two films, and PET-MAD relaxed them, and then, with every mass set to 25 u, melted the middle of the stack at 5000 K, held it at 3200 K for 4.5 ps, cooled it to 1400 K in 9 ps and then to 100 K, and relaxed it. r²SCAN at 500 eV (PAW, Γ point, dipole correction) then relaxed it for up to 12 steps, towards 0.12 eV/Å. Atoms tagged 0 stayed where the potentials put them, and those tagged 2 moved as one body. The undoped stacks' and crystalline oxides' values were calculated beforehand in the DFT code, with the same PAW files. A threshold shift is the vacuum step of a blank, which is the same stack with a layer of HfO₂, less this stack's.", "check_against_measurements": "This method missed its check: for six elements, differences between mean shifts were 0.32 V off, where 0.25 was allowed and predicting no change gives 0.44. That supports a large change's direction, and not its size. The other quantities are unchecked. No measured shift was compared for Ce. No measured shift was compared for In.", "limits": "There is no silicon channel, gate metal or fixed charge, and the layer was put at the interface by hand. The potentials have no explicit long-range electrostatics. PET-MAD's energies favour large dipoles more than r²SCAN's do, so it probably exaggerates differences between layers. The slab's free faces can set its gap. The melt's height is fixed by an assumed volume for each oxide, which the added thickness mostly repeats.", "note": "This is one small glass. Its step scatters from glass to glass by 0.6 to 1.2 V, depending on the layer, so only the mean of many is a prediction. A state's shares are as the DFT code divides it among the atoms, and another division would give other shares.", "zero_of_the_shifts": "The blank only adds HfO₂ to HfO₂, which should shift nothing, yet its vacuum step lies 0.26 ± 0.05 V from that of the stack with no layer, for an unknown cause. So the zero of these shifts is unsure by about that much, and those from the blank were mostly more negative than the measured ones.", "threshold_shift_of_all_cells_V": {"mean": -0.339, "standard_error": 0.061, "cells": 121, "mean_from_the_stack_with_no_layer": -0.083}, "r2SCAN": {"vacuum_step_hafnia_less_silica_eV": -0.23, "slab_gap_eV": 0.255, "highest_filled_state_shares": {"O": 0.95, "Si": 0.0, "Hf": 0.05, "Ce": 0.0, "In": 0.0}, "lowest_empty_state_shares": {"O": 0.03, "Si": 0.0, "Hf": 0.0, "Ce": 0.97, "In": 0.0}, "threshold_shift_V": -1.41, "largest_force_left_eV_per_angstrom": 0.074, "dopants": {"Ce": {"effective_coordination_number": 4.13, "oxygen_bond_angstrom": 2.185, "share_of_its_oxygens_on_Si": 0.73, "share_of_its_oxygens_on_Hf": 0.2}, "In": {"effective_coordination_number": 4.6, "oxygen_bond_angstrom": 2.129, "share_of_its_oxygens_on_Si": 0.76, "share_of_its_oxygens_on_Hf": 0.35}}, "Si_O_Si_bridges": 35, "oxygens_on_one_Si": 26, "O_O_bonds": 0}, "HSE06_on_that_structure": {"vacuum_step_hafnia_less_silica_eV": -0.246, "slab_gap_eV": 1.545}, "structure_from_the_learned_potentials": {"cell_angstrom": [10.5, 10.5, 29.0], "elements": "O O Si O Si O Si O O O O Si O Si O O Si O O O O O O Si O O O O Si O O O Si Si Si O O Si O O Si O Si O O Si Si O O Si O Si Si O Si Si O O O O O O O O O O O Si O O Si Si O O Hf Hf O O O Hf Hf O O O O Hf Hf O Hf O Hf Hf O O O O O O O Hf Hf O O O O O O O O O Hf Hf O O O Hf Hf O O Hf O Hf O O O O Hf O Hf Hf O Hf Hf O O O O O Hf O Hf O O O O O O O Ce O O O Ce O In O Ce O In O O Ce O In In O", "tags": "0000110011101101010100000011000010000101101100111010111101000110010010101112212211121221222121112122111121111221121212222122211122211222121212211111111111111111111111", "positions_angstrom": [[2.664, 7.051, 7.334], [5.564, 3.476, 7.806], [6.219, 0.589, 6.836], [2.446, 10.055, 8.746], [5.97, 2.97, 11.23], [4.911, 3.22, 15.346], [6.163, 3.412, 6.305], [1.375, 8.033, 5.302], [0.186, 3.306, 12.429], [7.188, 6.117, 10.059], [0.065, 9.884, 9.973], [8.824, 4.387, 7.123], [7.21, 2.318, 10.356], [6.488, 3.513, 15.343], [7.292, 1.156, 7.948], [8.866, 8.967, 11.99], [5.41, 6.345, 5.812], [4.035, 6.962, 9.75], [6.736, 7.254, 5.503], [2.361, 2.281, 11.995], [0.376, 8.959, 7.553], [8.032, 5.595, 7.803], [9.531, 3.603, 8.364], [0.558, 3.048, 8.386], [3.46, 4.846, 8.384], [6.916, 9.828, 6.101], [7.189, 2.971, 16.794], [5.538, 0.322, 10.094], [0.179, 8.973, 5.955], [4.008, 6.889, 5.118], [3.392, 2.081, 8.406], [5.607, 4.732, 5.488], [3.568, 9.576, 13.56], [7.649, 8.38, 6.293], [3.836, 6.4, 8.262], [9.908, 4.815, 5.983], [5.872, 1.86, 5.839], [1.436, 3.514, 11.394], [5.21, 6.528, 7.41], [1.554, 7.806, 9.764], [1.012, 4.902, 15.408], [7.77, 8.082, 7.904], [7.028, 5.869, 11.661], [9.179, 7.63, 9.777], [9.162, 8.438, 5.656], [3.307, 0.58, 7.784], [8.048, 6.824, 8.888], [6.916, 5.084, 15.247], [2.902, 8.175, 13.947], [0.934, 4.253, 5.877], [0.694, 7.394, 12.311], [4.21, 3.451, 8.67], [6.972, 0.887, 9.564], [5.094, 9.645, 14.197], [1.127, 9.125, 8.976], [9.241, 8.95, 16.423], [0.987, 2.714, 5.256], [4.668, 3.264, 10.234], [1.383, 4.032, 7.407], [1.86, 5.415, 5.244], [4.829, 0.07, 7.532], [1.077, 3.034, 9.884], [7.958, 10.164, 10.051], [2.594, 0.757, 6.329], [7.766, 3.491, 6.324], [9.733, 5.194, 18.248], [0.278, 0.039, 5.448], [2.464, 6.873, 5.714], [8.432, 5.697, 12.537], [0.528, 1.597, 7.637], [9.199, 9.147, 10.411], [1.073, 1.298, 6.107], [7.036, 5.415, 18.378], [6.4, 4.382, 11.876], [1.04, 4.286, 18.88], [2.488, 8.764, 23.462], [1.017, 8.767, 22.068], [2.061, 1.819, 16.082], [8.988, 8.776, 21.861], [2.489, 1.762, 23.461], [9.426, 8.86, 19.72], [10.355, 0.102, 20.238], [1.098, 6.475, 15.116], [1.342, 0.016, 23.882], [7.88, 10.32, 19.581], [2.488, 5.26, 23.459], [10.405, 3.514, 22.346], [1.944, 3.937, 14.492], [7.742, 5.266, 23.446], [3.786, 7.013, 23.831], [5.151, 7.015, 22.356], [3.426, 3.203, 16.734], [3.785, 0.014, 23.836], [4.967, 3.306, 20.221], [7.741, 3.236, 19.639], [2.404, 5.374, 19.594], [8.988, 1.765, 21.864], [8.375, 7.541, 16.458], [1.02, 5.263, 22.063], [5.149, 0.015, 22.358], [6.046, 3.623, 18.596], [7.76, 7.61, 19.64], [5.111, 0.097, 20.23], [2.112, 4.97, 11.398], [3.734, 8.769, 21.875], [6.086, 7.115, 12.105], [10.116, 6.977, 20.225], [1.634, 4.538, 16.877], [2.526, 0.161, 19.087], [6.264, 8.766, 22.062], [5.152, 3.514, 22.355], [1.325, 0.595, 17.651], [10.342, 3.344, 20.21], [6.266, 1.763, 22.069], [7.419, 8.393, 14.01], [10.407, 7.015, 22.344], [6.168, 8.98, 19.604], [9.039, 7.018, 23.814], [6.596, 0.013, 23.88], [7.741, 8.766, 23.447], [8.992, 5.267, 21.86], [8.527, 5.66, 19.799], [1.341, 3.515, 23.882], [9.037, 0.018, 23.824], [3.738, 1.762, 21.875], [10.27, 8.854, 15.177], [2.305, 7.914, 16.011], [3.91, 9.495, 11.924], [7.743, 1.764, 23.451], [10.403, 0.018, 22.348], [3.786, 3.51, 23.831], [3.78, 1.558, 19.71], [8.992, 1.659, 19.733], [6.266, 5.266, 22.061], [6.597, 3.518, 23.876], [1.344, 7.012, 23.877], [4.964, 7.336, 19.932], [9.036, 3.516, 23.817], [1.502, 1.998, 14.078], [3.738, 5.261, 21.875], [3.701, 6.464, 18.591], [1.02, 1.766, 22.066], [6.598, 7.017, 23.875], [4.703, 2.101, 17.92], [5.448, 1.928, 12.329], [7.496, 2.659, 14.328], [4.244, 7.33, 16.416], [2.02, 9.774, 16.408], [2.649, 7.069, 11.396], [10.122, 1.789, 14.567], [9.89, 1.607, 17.835], [9.869, 4.634, 15.237], [9.704, 7.514, 13.578], [4.413, 4.74, 17.741], [8.988, 3.794, 13.448], [2.123, 7.359, 17.882], [6.088, 8.34, 15.873], [10.08, 9.238, 17.798], [3.888, 1.03, 11.31], [2.691, 0.405, 13.733], [5.838, 9.166, 17.711], [6.495, 9.22, 12.368], [8.11, 10.104, 16.169], [8.687, 1.575, 16.037], [8.373, 5.437, 16.678], [2.224, 2.644, 18.574]]}, "structure_after_r2SCAN": {"cell_angstrom": [10.5, 10.5, 29.0], "elements": "O O Si O Si O Si O O O O Si O Si O O Si O O O O O O Si O O O O Si O O O Si Si Si O O Si O O Si O Si O O Si Si O O Si O Si Si O Si Si O O O O O O O O O O O Si O O Si Si O O Hf Hf O O O Hf Hf O O O O Hf Hf O Hf O Hf Hf O O O O O O O Hf Hf O O O O O O O O O Hf Hf O O O Hf Hf O O Hf O Hf O O O O Hf O Hf Hf O Hf Hf O O O O O Hf O Hf O O O O O O O Ce O O O Ce O In O Ce O In O O Ce O In In O", "tags": "0000110011101101010100000011000010000101101100111010111101000110010010101112212211121221222121112122111121111221121212222122211122211222121212211111111111111111111111", "positions_angstrom": [[2.664, 7.051, 7.334], [5.564, 3.476, 7.806], [6.219, 0.589, 6.836], [2.446, 10.055, 8.746], [6.008, 3.018, 11.222], [4.95, 3.537, 15.3], [6.163, 3.412, 6.305], [1.375, 8.033, 5.302], [0.15, 3.379, 12.267], [7.171, 6.198, 10.057], [0.066, 9.913, 9.965], [8.824, 4.387, 7.123], [7.234, 2.349, 10.34], [6.521, 3.865, 15.298], [7.292, 1.156, 7.948], [8.878, 8.99, 11.969], [5.41, 6.345, 5.812], [4.028, 6.99, 9.74], [6.736, 7.254, 5.503], [2.414, 2.422, 12.014], [0.376, 8.959, 7.553], [8.032, 5.595, 7.803], [9.531, 3.603, 8.364], [0.558, 3.048, 8.386], [3.46, 4.846, 8.384], [6.916, 9.828, 6.101], [7.254, 3.331, 16.741], [5.55, 0.368, 10.11], [0.179, 8.973, 5.955], [4.008, 6.889, 5.118], [3.392, 2.081, 8.406], [5.607, 4.732, 5.488], [3.615, 9.685, 13.545], [7.649, 8.38, 6.293], [3.836, 6.4, 8.262], [9.908, 4.815, 5.983], [5.872, 1.86, 5.839], [1.456, 3.58, 11.337], [5.21, 6.528, 7.41], [1.544, 7.832, 9.768], [1.014, 5.106, 15.346], [7.77, 8.082, 7.904], [7.041, 5.939, 11.661], [9.203, 7.648, 9.754], [9.162, 8.438, 5.656], [3.307, 0.58, 7.784], [8.062, 6.834, 8.881], [6.892, 5.458, 15.262], [2.93, 8.308, 13.961], [0.934, 4.253, 5.877], [0.708, 7.409, 12.357], [4.21, 3.451, 8.67], [6.982, 0.913, 9.564], [5.146, 9.732, 14.168], [1.122, 9.142, 8.97], [9.304, 9.23, 16.354], [0.987, 2.714, 5.256], [4.686, 3.265, 10.23], [1.383, 4.032, 7.407], [1.86, 5.415, 5.244], [4.829, 0.07, 7.532], [1.148, 3.009, 9.849], [7.953, 10.175, 10.045], [2.594, 0.757, 6.329], [7.766, 3.491, 6.324], [9.799, 5.46, 18.205], [0.278, 0.039, 5.448], [2.464, 6.873, 5.714], [8.444, 5.81, 12.516], [0.528, 1.597, 7.637], [9.204, 9.163, 10.393], [1.073, 1.298, 6.107], [7.099, 5.718, 18.377], [6.414, 4.45, 11.836], [1.083, 4.502, 18.798], [2.592, 9.063, 23.41], [1.122, 9.066, 22.016], [2.168, 2.055, 16.015], [9.092, 9.074, 21.809], [2.594, 2.061, 23.409], [9.518, 9.159, 19.68], [10.47, 0.395, 20.155], [1.108, 6.692, 15.13], [1.446, 0.314, 23.83], [7.972, 10.601, 19.54], [2.593, 5.559, 23.407], [10.51, 3.812, 22.294], [1.836, 4.155, 14.327], [7.846, 5.565, 23.394], [3.891, 7.312, 23.78], [5.256, 7.314, 22.304], [3.527, 3.437, 16.738], [3.89, 0.312, 23.785], [5.032, 3.6, 20.177], [7.795, 3.464, 19.575], [2.446, 5.567, 19.541], [9.093, 2.064, 21.812], [8.47, 7.8, 16.414], [1.125, 5.562, 22.011], [5.254, 0.313, 22.306], [6.119, 3.918, 18.578], [7.851, 7.906, 19.602], [5.212, 0.388, 20.167], [2.121, 5.034, 11.296], [3.838, 9.067, 21.824], [6.097, 7.181, 12.124], [10.212, 7.274, 20.157], [1.67, 4.708, 16.783], [2.64, 0.402, 19.036], [6.368, 9.064, 22.01], [5.257, 3.812, 22.304], [1.394, 0.847, 17.658], [10.414, 3.623, 20.16], [6.37, 2.062, 22.017], [7.454, 8.51, 13.977], [10.511, 7.314, 22.292], [6.254, 9.253, 19.568], [9.143, 7.317, 23.762], [6.7, 0.311, 23.828], [7.845, 9.065, 23.396], [9.096, 5.565, 21.809], [8.627, 5.986, 19.781], [1.446, 3.814, 23.83], [9.141, 0.316, 23.772], [3.842, 2.06, 21.823], [10.33, 9.075, 15.101], [2.293, 8.153, 16.019], [3.967, 9.566, 11.916], [7.848, 2.062, 23.4], [10.508, 0.316, 22.297], [3.89, 3.809, 23.78], [3.867, 1.826, 19.69], [9.069, 1.937, 19.702], [6.37, 5.565, 22.01], [6.701, 3.817, 23.825], [1.448, 7.311, 23.825], [5.04, 7.618, 19.87], [9.141, 3.815, 23.765], [1.554, 2.16, 14.079], [3.842, 5.559, 21.823], [3.73, 6.707, 18.604], [1.124, 2.064, 22.015], [6.702, 7.315, 23.823], [4.809, 2.369, 17.891], [5.508, 1.985, 12.34], [7.499, 2.987, 14.294], [4.255, 7.572, 16.422], [2.06, 10.026, 16.383], [2.642, 7.12, 11.412], [10.147, 2.06, 14.544], [9.969, 1.923, 17.789], [9.86, 4.91, 15.17], [9.703, 7.609, 13.632], [4.457, 5.014, 17.707], [9.089, 3.92, 13.404], [2.143, 7.586, 17.877], [6.13, 8.415, 15.863], [10.146, 9.537, 17.723], [3.913, 1.123, 11.357], [2.763, 0.535, 13.669], [5.987, 9.363, 17.647], [6.509, 9.288, 12.33], [8.181, 10.373, 16.076], [8.713, 1.862, 16.046], [8.414, 5.678, 16.673], [2.292, 2.86, 18.521]]}, "run_times": ["melt and quench of 2 cells with the learned potential PET-MAD, 64 runs (166 atoms): 2,064 to 6,425 s each on 4 vCPUs (AMD EPYC, Intel Xeon).", "r²SCAN relaxation, 127 runs (166 atoms): 439 to 4,465 s each on 16 vCPUs (AMD EPYC, Intel Xeon).", "HSE06 single point, 4 runs (166 atoms): 802 to 1,595 s each on 16 vCPUs (AMD EPYC, Intel Xeon).", "r²SCAN relaxation, with no result as it passed its time limit: 21,604 s on 16 vCPUs (AMD EPYC)."]}